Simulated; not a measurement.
{"formula": "BaTiSe3", "space_group": "Cmc2_1", "property": "relaxed structure and formation energy", "method": {"name": "r²SCAN+rVV10", "program": "dft"}, "notes": ["The hull is built from a list of measured and predicted phases of these elements, in the same method. Most of those were relaxed by a learned potential and then loosely by DFT, which in a few left the potential's cell as it was.", "In our tests the cohesive energies of 22 transition metals missed by 0.4 eV per atom on average, and a compound carries its elements' errors in proportion.", "A label such as Se1 counts that element's sites, in the structure's order.", "The formation energy is relative to bcc Ba, ω-Ti (lower in r²SCAN+rVV10 than its usual form) and trigonal Se."], "caution": "Some of these results are doubtful; see the notes after them.", "structure": {"cell": {"a": 7.041, "b": 12.197, "c": 6.011}, "sites": [["Ba", "4a", 0, 0.1627, 0], ["Ti", "4a", 0, 0.4764, 0.238], ["Se", "4a", 0, 0.332, 0.5171], ["Se", "8b", 0.2477, 0.0865, 0.4908]], "relaxed_in": "r²SCAN+rVV10", "before_relaxation": {"source": "a calculated one from the Open Quantum Materials Database", "space_group": "Cmc2_1", "cell": {"a": 7.082, "b": 12.281, "c": 6.021}, "sites": [["Ba", "4a", 0, 0.1638, 0], ["Ti", "4a", 0, 0.4744, 0.2546], ["Se", "4a", 0, 0.3278, 0.5207], ["Se", "8b", 0.249, 0.0843, 0.4895]]}}, "values": {"formation_energy_eV_per_atom": -1.776, "energy_above_hull_meV_per_atom": 0, "cohesive_energy_eV_per_atom": 4.83, "band_gap_eV": 0.0, "states_at_fermi_level_per_eV_per_atom": 0.05, "unenhanced_sommerfeld_coefficient_mJ_per_K2_per_mol_of_atoms": 0.13, "density_g_per_cm3": 5.43, "volume_Å3_per_atom": 25.81, "magnetic_order": "none", "dimensions_of_bonding": 3, "is_polar": true, "nearest_neighbours_Å": {"Ti–Se": 2.43, "Ba–Se": 3.5}, "neighbours": {"Ba": "12 Se at 3.50 to 3.73 Å [BaSe₁₂ anticuboctahedron]", "Ti": "6 Se at 2.43 to 2.70 Å and 2 Ti at 3.06 Å [TiSe₆ octahedron, uneven bonds, angles 81 to 101°]", "Se1": "2 Ti at 2.43 and 2.69 Å (73° apart) and 4 Ba (2 at 3.52, 1 at 3.56 and 1 at 3.73 Å)", "Se2": "2 Ti at 2.44 and 2.70 Å (73° apart) and 4 Ba at 3.50 to 3.64 Å"}, "lowest_mixture_of_other_formulas": [{"formula": "Ba2TiSe4", "space_group": "P2_1/m", "share_of_atoms": 0.7, "formation_energy_eV_per_atom": -1.971, "structure_is_from": "Alexandria"}, {"formula": "TiSe2", "space_group": "P-3m1", "share_of_atoms": 0.3, "formation_energy_eV_per_atom": -1.304, "structure_is_from": "the Materials Project"}], "energy_above_that_mixture_meV_per_atom": -5}, "measured": ["Measured on BaTiSe3 (P31c): band gap 0.2 eV (lowest absorption edge in polarised infrared transmission)."], "notes_on_the_results": {"notes": ["DFT reaches this structure both by itself and after a learned potential has taken the relaxation's first steps. No distortion of lower symmetry was looked for, except any that an order of spins or orbitals brings, so the crystal may be unstable against one.", "The states at the Fermi level are averaged over about 0.1 eV. Its bands overlap so little that this average may be what gives it most of them, so they and the Sommerfeld coefficient are only rough.", "Through its 12 Se, Ba shares faces with 8 Ba and 6 Ti, and corners with 6 Ba and 6 Ti. Through its 6 Se, Ti shares faces with 6 Ba and 2 Ti, and corners with 6 Ba.", "Another structure of this formula, one from the Materials Project in space group P6_3/mmc, lies 10 meV per atom above the crystal.", "No lower state came from starting with parallel spins.", "It has no gap, as the valence and conduction bands overlap, by at least 0.09 eV.", "Its bands, in r²SCAN+rVV10, touch or overlap only slightly, and that functional can close a real gap."], "on_the_method": {"known_error": "On compounds with a large volume per atom in our tests, it missed measured formation enthalpies by 0.06 eV per atom and volumes by 1.7% on average. Its competing phases and elements may have used any of our builds. Put on one zero, their energies agreed within 0.13 meV per atom in nine of ten, but about one magnetic run in fifty ended in another state."}}, "run_times": {"relaxation_and_ground_state": ["The learned potential PET-MAD, first guess at the structure, which DFT may not use (10 atoms): 11 s on 4 vCPUs (AMD EPYC).", "r²SCAN+rVV10 single point, 7 runs (10 atoms): from 20 s (120 k-points, light settings) to 48 s (32 k-points, spin-polarised) on 4 vCPUs (Intel Xeon), summing to 3.8 min.", "r²SCAN+rVV10 single point (10 atoms, 336 k-points): 10 s on 16 vCPUs (AMD EPYC).", "r²SCAN+rVV10 relaxation (10 atoms, 144 k-points, 10 steps): 26 s on 16 vCPUs (AMD EPYC).", "r²SCAN+rVV10 relaxation (10 atoms, 32 k-points, 5 steps): 20 s on 4 vCPUs (Intel Xeon).", "r²SCAN+rVV10 single point with band energies, 4 runs (10 atoms, 200 k-points): from 11 s (bands at 49 k-points) to 36 s (bands at 456 k-points) on 16 vCPUs (AMD EPYC), summing to 77 s.", "Together these used 47 vCPU-minutes."]}}